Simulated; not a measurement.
{"material": "K on CdSe(000-1)", "family": "semiconductors under one contact", "design": {"semiconductor": "CdSe", "face": "(000-1)", "contact": "K"}, "name": "K on CdSe(000-1)", "semiconductor": "CdSe", "semiconductor_face": "(000-1)", "contact": "K", "contact_structure": "bcc", "contact_space_group": "Im-3m", "spin": "none, so any magnetic order is left out", "terminating_element": null, "segregated_element": null, "method": "Periodic cells of alternating semiconductor and contact, each with two interfaces and its own orientation of the contact, which takes the strain. The learned potential PET-MAD chose each cell's endings and arrangement. Our DFT code then relaxed all but the semiconductor's middle in r²SCAN (PAW, 480 eV). A barrier joins r²SCAN's Fermi level to the bulk's HSE06 band edges through the electrostatic potential in that middle, with spin–orbit coupling in the valence edge. It is the named face's, and the interface energy is the mean of that face's and the opposite one's. The interface energy is against the bulk semiconductor and the strained contact, whose strain energy is the learned potential's, at the chemical potentials given, which are in the middle of any range that is left free, and against the pure element for any added atoms. That with no reservoir has each cell at the potentials that favour it least, of those that the two crystals allow. A relaxation has settled once its forces are under 0.12 eV/Å and the next step promises under 0.03 eV, or once they are under 0.35 eV/Å and two steps have gained under 0.03 eV.", "check_against_measurements": {"summary": "The calculated electron barriers were compared with 84 published values, for cleanly laid metals and a few silicides on 16 semiconductors, and their difference between two semiconductors under one contact was 0.42 eV off (root mean square), or 0.38 eV without two partly finished cases. Diamond, SiC, GaN and ZnO were then set aside, as their barriers had been 0.6 to 1.2 eV off in separate checks of changing the contact, and on the other eleven it was 0.30 eV off, against 0.58 eV for predicting none, with barriers that were 0.16 eV too low on average, and nearly 0.4 eV on ZnS, ZnTe and CdTe. The difference between two contacts on one III–V crystal was worse than predicting none, and so was that between two nitrides or other such compounds on Si or Ge. On Ge, counting a later comparison, six of the seven contacts that were calculated under 0.35 eV measure 0.49 to 0.60. The ordered alloys, InAs, GaSb, AlSb, AlP, BP, BAs, BeTe, CdSe, the polar faces of CdS, compound contacts on any of these but Si and Ge, hole barriers, interface energies and the effect of changing the face are unchecked.", "properties": {"electron barrier": {"bar": "missed, with an error in a change of 0.42 eV, against a bar of 0.40 and 1.50 for predicting no change, once two partly finished cases are counted", "least_change_taken_as_resolved": "0.45 eV"}}, "failed": {"a barrier's change between two contacts on one III–V crystal": "an error in a change of 0.22 eV, against a bar of 0.40 and 0.17 for predicting no change", "a barrier's change between two nitrides or other such compounds on Si or Ge": "an error in a change of 0.36 eV, against a bar of 0.40 and 0.26 for predicting no change"}}, "notes": ["on this polar face the barrier is rough, as the potential's slope in the semiconductor's middle is followed in a straight line to the face", "every interface is clean and at 0 K; the search lets the outer 3 to 4 Å of each crystal mix, which for a reactive metal can take up most or all of the contact, as that may be only 11 Å thick", "the search is short and can miss the lowest arrangement, and the barriers have no image lowering or band bending", "the k-mesh is shifted to leave out the zone's centre, so states at a band's very edge aren't sampled; a negative barrier means that the Fermi level lies in the band, and its size is rough", "VASP supplied the band edges' small steps from the k-mesh to the true extrema, and the spin–orbit shift", "the search could add or remove outer atoms, so the element that meets the contact needn't be the one that usually ends this face"], "caution": "Some of these results are doubtful; see the notes after them.", "electron_barrier_eV": -0.4, "hole_barrier_eV": 1.81, "hse06_band_gap_eV": 1.41, "interface_energy_J_per_m2": -1.98, "interface_energy_with_no_reservoir_J_per_m2": -1.56, "values_are": "means over the cells", "cells_without_a_result": 0, "barrier_standard_error_eV": 0.08, "barrier_standard_error_is": "from the 0.14 eV by which such a contact's cells usually scatter", "chemical_potentials_against_the_elements_eV": {"Cd": -0.76, "Se": -0.76, "K": 0.0}, "cells": [{"contact_face": "(211)", "contact_strains_percent": [-0.4, -6.0], "area_angstrom2": 65.4, "formula": "Cd31K14Se36", "electron_barrier_eV": -0.52, "hole_barrier_eV": 1.94, "interface_energy_J_per_m2": -2.13, "rough_electron_barrier_at_the_opposite_face_eV": 0.29, "depth_of_the_deepest_atom_whose_bonding_differs_from_the_bulks_angstrom": 4.4, "k_mesh": [4, 4, 1], "largest_force_eV_per_angstrom": 0.069, "relaxation_settled": true, "thickest_mixed_layer_angstrom": 5.3, "contact_atoms": 14, "contact_atoms_over_3.6_angstrom_from_the_semiconductors": 0, "structure_from_the_learned_potential": {"lattice_angstrom": [[8.692, 0.0, 0.0], [4.346, 7.528, 0.0], [3.818, 1.958, 38.228]], "species": ["Se", "K", "Se", "K", "Se", "K", "Cd", "K", "Se", "Se", "Se", "Cd", "Cd", "Cd", "Cd", "Cd", "Cd", "Se", "Se", "Se", "Se", "Cd", "Cd", "Cd", "Cd", "Se", "Se", "Se", "Se", "Cd", "Cd", "Cd", "Cd", "Se", "Se", "Se", "Se", "Cd", "Cd", "Cd", "Cd", "Se", "Se", "Se", "Se", "Cd", "Cd", "Cd", "Cd", "Se", "Se", "Se", "Se", "Cd", "Cd", "Cd", "Cd", "Se", "Se", "Se", "Se", "Cd", "Cd", "Cd", "Cd", "Se", "Se", "Se", "Se", "K", "K", "K", "K", "Se", "Se", "K", "K", "K", "K", "K", "K"], "cartesian_positions_angstrom": [[2.858, 0.541, -17.369], [9.944, 2.155, -15.066], [10.971, 5.183, -15.656], [1.034, -1.158, -15.266], [6.936, 3.572, -15.015], [4.1, 3.957, -13.029], [8.981, 5.048, -13.838], [7.08, 1.94, -12.031], [4.411, -0.086, -12.242], [4.514, 6.992, -12.178], [9.994, 3.507, -11.837], [6.81, 5.338, -11.662], [2.146, 1.091, -11.566], [6.403, 3.915, -9.404], [12.964, 7.306, -9.419], [8.867, 7.517, -9.327], [10.633, 3.737, -9.208], [6.624, 1.349, -8.574], [8.592, 5.103, -8.355], [2.16, 1.127, -8.621], [4.153, 4.91, -8.404], [6.519, 1.255, -5.757], [8.692, 5.018, -5.757], [2.173, 1.255, -5.757], [4.346, 5.018, -5.757], [0.0, 0.0, -4.877], [2.173, 3.764, -4.877], [4.346, 0.0, -4.877], [6.519, 3.764, -4.877], [0.0, 0.0, -2.212], [2.173, 3.764, -2.212], [4.346, 0.0, -2.212], [6.519, 3.764, -2.212], [6.519, 1.255, -1.332], [8.692, 5.018, -1.332], [2.173, 1.255, -1.332], [4.346, 5.018, -1.332], [6.519, 1.255, 1.332], [8.692, 5.018, 1.332], [2.173, 1.255, 1.332], [4.346, 5.018, 1.332], [0.0, 0.0, 2.212], [2.173, 3.764, 2.212], [4.346, 0.0, 2.212], [6.519, 3.764, 2.212], [0.0, 0.0, 4.877], [2.173, 3.764, 4.877], [4.346, 0.0, 4.877], [6.519, 3.764, 4.877], [6.519, 1.255, 5.757], [8.692, 5.018, 5.757], [2.173, 1.255, 5.757], [4.346, 5.018, 5.757], [6.519, 1.248, 8.391], [8.691, 5.018, 8.394], [2.175, 1.25, 8.394], [4.355, 5.019, 8.394], [4.347, -0.001, 9.299], [2.177, 3.765, 9.276], [6.522, 3.756, 9.291], [8.692, 0.001, 9.296], [10.857, 3.792, 11.876], [8.689, 7.499, 11.906], [6.549, 3.751, 11.895], [13.029, 7.534, 11.902], [8.693, 5.005, 12.948], [2.158, 1.269, 12.939], [4.368, 5.028, 12.932], [6.516, 1.236, 12.995], [4.306, 2.54, 14.768], [6.564, 6.359, 15.139], [8.678, 2.494, 15.148], [10.908, 6.154, 15.137], [-0.037, -0.156, 17.36], [8.764, 5.218, 17.563], [5.77, 4.767, 18.486], [9.47, 2.424, 18.917], [12.276, 6.952, 20.629], [5.71, 0.543, 18.272], [8.242, 5.42, 20.816], [9.329, 2.564, 22.964]]}, "structure_relaxed_in_r2scan": {"lattice_angstrom": [[8.692, 0.0, 0.0], [4.346, 7.528, 0.0], [3.952, 2.28, 38.238]], "species": ["Se", "K", "Se", "K", "Se", "K", "Cd", "K", "Se", "Se", "Se", "Cd", "Cd", "Cd", "Cd", "Cd", "Cd", "Se", "Se", "Se", "Se", "Cd", "Cd", "Cd", "Cd", "Se", "Se", "Se", "Se", "Cd", "Cd", "Cd", "Cd", "Se", "Se", "Se", "Se", "Cd", "Cd", "Cd", "Cd", "Se", "Se", "Se", "Se", "Cd", "Cd", "Cd", "Cd", "Se", "Se", "Se", "Se", "Cd", "Cd", "Cd", "Cd", "Se", "Se", "Se", "Se", "Cd", "Cd", "Cd", "Cd", "Se", "Se", "Se", "Se", "K", "K", "K", "K", "Se", "Se", "K", "K", "K", "K", "K", "K"], "cartesian_positions_angstrom": [[2.656, 0.166, -17.458], [9.926, 1.822, -15.008], [10.901, 4.82, -15.82], [0.963, -1.596, -15.275], [6.828, 2.856, -15.543], [4.252, 3.851, -12.838], [8.529, 4.721, -14.217], [7.21, 2.033, -12.126], [4.489, 0.384, -11.818], [4.556, 6.993, -12.102], [10.051, 3.62, -11.871], [7.228, 5.56, -11.941], [2.07, 1.192, -11.468], [6.532, 4.198, -9.628], [12.922, 7.35, -9.358], [8.917, 7.788, -9.14], [10.625, 3.822, -9.264], [6.746, 1.561, -8.466], [8.666, 5.279, -8.317], [2.112, 1.229, -8.456], [4.214, 4.912, -8.401], [6.519, 1.255, -5.757], [8.692, 5.018, -5.757], [2.173, 1.255, -5.757], [4.346, 5.018, -5.757], [0.0, 0.0, -4.877], [2.173, 3.764, -4.877], [4.346, 0.0, -4.877], [6.519, 3.764, -4.877], [0.0, 0.0, -2.212], [2.173, 3.764, -2.212], [4.346, 0.0, -2.212], [6.519, 3.764, -2.212], [6.519, 1.255, -1.332], [8.692, 5.018, -1.332], [2.173, 1.255, -1.332], [4.346, 5.018, -1.332], [6.519, 1.255, 1.332], [8.692, 5.018, 1.332], [2.173, 1.255, 1.332], [4.346, 5.018, 1.332], [0.0, 0.0, 2.212], [2.173, 3.764, 2.212], [4.346, 0.0, 2.212], [6.519, 3.764, 2.212], [0.0, 0.0, 4.877], [2.173, 3.764, 4.877], [4.346, 0.0, 4.877], [6.519, 3.764, 4.877], [6.519, 1.255, 5.757], [8.692, 5.018, 5.757], [2.173, 1.255, 5.757], [4.346, 5.018, 5.757], [6.516, 1.243, 8.401], [8.685, 5.016, 8.404], [2.161, 1.245, 8.403], [4.346, 5.023, 8.404], [4.34, -0.001, 9.285], [2.174, 3.762, 9.267], [6.516, 3.754, 9.277], [8.686, -0.001, 9.312], [10.856, 3.786, 11.894], [8.685, 7.506, 11.918], [6.548, 3.752, 11.908], [13.027, 7.535, 11.954], [8.693, 5.008, 12.916], [2.163, 1.271, 12.937], [4.364, 5.013, 12.925], [6.502, 1.245, 12.977], [4.306, 2.536, 14.839], [6.58, 6.348, 15.197], [8.659, 2.518, 15.258], [10.907, 6.156, 15.182], [-0.027, -0.103, 17.286], [8.729, 5.124, 17.426], [5.762, 4.837, 18.645], [9.492, 2.413, 19.123], [12.326, 6.982, 20.594], [5.658, 0.421, 18.387], [8.244, 5.292, 20.829], [9.276, 2.411, 23.284]]}}, {"contact_face": "(100)", "contact_strains_percent": [-0.4, -4.1], "area_angstrom2": 81.8, "formula": "Cd38K18Se43", "electron_barrier_eV": -0.25, "hole_barrier_eV": 1.66, "interface_energy_J_per_m2": -2.02, "rough_electron_barrier_at_the_opposite_face_eV": -0.46, "depth_of_the_deepest_atom_whose_bonding_differs_from_the_bulks_angstrom": 4.3, "k_mesh": [4, 4, 1], "largest_force_eV_per_angstrom": 0.113, "relaxation_settled": true, "thickest_mixed_layer_angstrom": 5.9, "contact_atoms": 18, "contact_atoms_over_3.6_angstrom_from_the_semiconductors": 0, "structure_from_the_learned_potential": {"lattice_angstrom": [[6.519, 3.764, 0.0], [-8.692, 7.528, 0.0], [-1.204, 4.218, 37.636]], "species": ["Se", "Se", "Se", "K", "K", "K", "K", "K", "K", "Se", "Se", "Se", "Se", "Cd", "Cd", "Cd", "Cd", "Cd", "Cd", "Cd", "Cd", "Se", "Se", "Se", "Se", "Se", "Cd", "Cd", "Cd", "Cd", "Cd", "Se", "Se", "Se", "Se", "Se", "Cd", "Cd", "Cd", "Cd", "Cd", "Se", "Se", "Se", "Se", "Se", "Cd", "Cd", "Cd", "Cd", "Cd", "Se", "Se", "Se", "Se", "Se", "Cd", "Cd", "Cd", "Cd", "Cd", "Se", "Se", "Se", "Se", "Se", "Cd", "Cd", "Cd", "Cd", "Cd", "Se", "Se", "Se", "Se", "Se", "K", "K", "Cd", "Cd", "Cd", "Cd", "Se", "Se", "Se", "K", "K", "K", "K", "Cd", "Se", "Se", "Se", "K", "K", "K", "K", "K", "K"], "cartesian_positions_angstrom": [[-2.102, 8.222, -16.534], [2.767, 6.704, -16.185], [1.738, 1.578, -15.944], [-0.217, 5.975, -15.244], [-4.216, 9.339, -14.543], [-1.217, 1.798, -14.845], [-6.979, 6.222, -14.358], [-3.736, 4.522, -13.332], [1.702, 1.893, -12.328], [-2.721, 10.951, -12.071], [-4.715, 7.234, -12.062], [-0.057, 7.461, -12.09], [-1.21, 3.454, -11.932], [-2.458, 8.33, -11.564], [3.794, 4.905, -11.503], [0.962, 5.09, -11.515], [-2.052, 3.864, -9.408], [-2.211, 11.25, -9.372], [-4.559, 7.418, -9.407], [0.077, 7.655, -9.346], [2.228, 3.844, -9.15], [2.094, 1.292, -8.5], [-4.251, 4.992, -8.458], [-2.249, 8.724, -8.57], [4.429, 5.114, -8.42], [0.035, 5.15, -8.418], [2.173, 1.255, -5.757], [-4.346, 5.018, -5.757], [-2.173, 8.782, -5.757], [4.346, 5.018, -5.757], [0.0, 5.018, -5.757], [-4.346, 7.528, -4.877], [-2.173, 3.764, -4.877], [0.0, 7.528, -4.877], [0.0, 0.0, -4.877], [2.173, 3.764, -4.877], [-4.346, 7.528, -2.212], [-2.173, 3.764, -2.212], [0.0, 7.528, -2.212], [0.0, 0.0, -2.212], [2.173, 3.764, -2.212], [2.173, 1.255, -1.332], [-4.346, 5.018, -1.332], [-2.173, 8.782, -1.332], [4.346, 5.018, -1.332], [0.0, 5.018, -1.332], [2.173, 1.255, 1.332], [-4.346, 5.018, 1.332], [-2.173, 8.782, 1.332], [4.346, 5.018, 1.332], [0.0, 5.018, 1.332], [-4.346, 7.528, 2.212], [-2.173, 3.764, 2.212], [0.0, 7.528, 2.212], [0.0, 0.0, 2.212], [2.173, 3.764, 2.212], [-4.346, 7.528, 4.877], [-2.173, 3.764, 4.877], [0.0, 7.528, 4.877], [0.0, 0.0, 4.877], [2.173, 3.764, 4.877], [2.173, 1.255, 5.757], [-4.346, 5.018, 5.757], [-2.173, 8.782, 5.757], [4.346, 5.018, 5.757], [0.0, 5.018, 5.757], [2.198, 1.279, 8.4], [-4.335, 5.006, 8.384], [-2.186, 8.828, 8.387], [4.266, 5.071, 8.394], [-0.0, 4.967, 8.389], [-0.028, 7.524, 9.266], [-2.184, 3.771, 9.379], [-2.206, 11.334, 9.349], [2.194, 3.759, 9.422], [-4.338, 7.512, 9.417], [-2.25, 6.102, 11.535], [-0.112, 2.943, 11.679], [-1.545, 10.549, 11.837], [0.242, 8.344, 11.848], [3.301, 2.857, 11.942], [-5.425, 7.629, 11.996], [0.661, 6.13, 13.154], [5.362, 4.05, 13.498], [-3.814, 7.364, 14.108], [-6.873, 8.214, 15.079], [3.054, 5.383, 15.213], [-5.301, 4.817, 15.201], [-1.387, 6.102, 15.661], [-3.471, 9.644, 15.448], [-1.323, 9.235, 16.985], [3.171, 2.741, 17.19], [-3.216, 4.147, 17.478], [-0.22, 0.605, 18.141], [-3.874, 7.414, 18.205], [2.714, 5.414, 19.198], [-0.935, 4.021, 19.586], [3.266, 2.458, 20.421], [0.67, 8.411, 19.568]]}, "structure_relaxed_in_r2scan": {"lattice_angstrom": [[6.519, 3.764, 0.0], [-8.692, 7.528, 0.0], [-1.209, 4.155, 37.707]], "species": ["Se", "Se", "Se", "K", "K", "K", "K", "K", "K", "Se", "Se", "Se", "Se", "Cd", "Cd", "Cd", "Cd", "Cd", "Cd", "Cd", "Cd", "Se", "Se", "Se", "Se", "Se", "Cd", "Cd", "Cd", "Cd", "Cd", "Se", "Se", "Se", "Se", "Se", "Cd", "Cd", "Cd", "Cd", "Cd", "Se", "Se", "Se", "Se", "Se", "Cd", "Cd", "Cd", "Cd", "Cd", "Se", "Se", "Se", "Se", "Se", "Cd", "Cd", "Cd", "Cd", "Cd", "Se", "Se", "Se", "Se", "Se", "Cd", "Cd", "Cd", "Cd", "Cd", "Se", "Se", "Se", "Se", "Se", "K", "K", "Cd", "Cd", "Cd", "Cd", "Se", "Se", "Se", "K", "K", "K", "K", "Cd", "Se", "Se", "Se", "K", "K", "K", "K", "K", "K"], "cartesian_positions_angstrom": [[-2.075, 8.271, -16.531], [2.792, 6.789, -16.346], [1.8, 1.542, -16.049], [-0.137, 6.048, -15.14], [-4.223, 9.37, -14.504], [-1.174, 1.926, -14.912], [-6.997, 6.271, -14.295], [-3.756, 4.458, -13.361], [1.7, 1.849, -12.21], [-2.722, 10.94, -12.003], [-4.691, 7.197, -12.02], [-0.036, 7.519, -11.994], [-1.186, 3.474, -11.982], [-2.452, 8.329, -11.572], [3.689, 4.885, -11.947], [0.98, 5.049, -11.715], [-1.964, 3.795, -9.428], [-2.258, 11.259, -9.301], [-4.582, 7.386, -9.348], [0.074, 7.611, -9.279], [2.235, 3.873, -9.406], [2.086, 1.281, -8.468], [-4.211, 4.95, -8.442], [-2.261, 8.71, -8.508], [4.396, 5.108, -8.372], [0.037, 5.131, -8.356], [2.173, 1.255, -5.757], [-4.346, 5.018, -5.757], [-2.173, 8.782, -5.757], [4.346, 5.018, -5.757], [0.0, 5.018, -5.757], [-4.346, 7.528, -4.877], [-2.173, 3.764, -4.877], [0.0, 7.528, -4.877], [0.0, 0.0, -4.877], [2.173, 3.764, -4.877], [-4.346, 7.528, -2.212], [-2.173, 3.764, -2.212], [0.0, 7.528, -2.212], [0.0, 0.0, -2.212], [2.173, 3.764, -2.212], [2.173, 1.255, -1.332], [-4.346, 5.018, -1.332], [-2.173, 8.782, -1.332], [4.346, 5.018, -1.332], [0.0, 5.018, -1.332], [2.173, 1.255, 1.332], [-4.346, 5.018, 1.332], [-2.173, 8.782, 1.332], [4.346, 5.018, 1.332], [0.0, 5.018, 1.332], [-4.346, 7.528, 2.212], [-2.173, 3.764, 2.212], [0.0, 7.528, 2.212], [0.0, 0.0, 2.212], [2.173, 3.764, 2.212], [-4.346, 7.528, 4.877], [-2.173, 3.764, 4.877], [0.0, 7.528, 4.877], [0.0, 0.0, 4.877], [2.173, 3.764, 4.877], [2.173, 1.255, 5.757], [-4.346, 5.018, 5.757], [-2.173, 8.782, 5.757], [4.346, 5.018, 5.757], [0.0, 5.018, 5.757], [2.175, 1.271, 8.429], [-4.352, 5.049, 8.402], [-2.237, 8.835, 8.418], [4.314, 5.032, 8.412], [-0.008, 4.953, 8.404], [-0.04, 7.507, 9.207], [-2.21, 3.763, 9.346], [-2.18, 11.315, 9.4], [2.184, 3.779, 9.378], [-4.37, 7.548, 9.446], [-2.371, 6.081, 11.508], [-0.167, 2.681, 11.543], [-1.333, 10.408, 11.969], [0.185, 8.069, 11.851], [2.935, 3.648, 12.187], [-5.476, 8.348, 12.046], [0.966, 5.765, 13.01], [5.459, 4.042, 13.518], [-3.884, 7.361, 14.028], [-6.873, 8.262, 15.158], [3.219, 5.375, 15.355], [-5.26, 4.75, 15.102], [-1.375, 6.058, 15.544], [-3.421, 9.59, 15.411], [-1.254, 9.124, 16.918], [3.29, 2.746, 17.238], [-3.196, 4.156, 17.434], [-0.233, 0.385, 18.259], [-3.861, 7.397, 18.2], [2.752, 5.422, 19.21], [-0.95, 3.969, 19.6], [3.151, 2.506, 20.511], [0.671, 8.39, 19.582]]}}, {"contact_face": "(110)", "contact_strains_percent": [-0.4, -2.4], "area_angstrom2": 98.1, "formula": "Cd45K20Se52", "electron_barrier_eV": -0.43, "hole_barrier_eV": 1.84, "interface_energy_J_per_m2": -1.8, "rough_electron_barrier_at_the_opposite_face_eV": -0.67, "depth_of_the_deepest_atom_whose_bonding_differs_from_the_bulks_angstrom": 4.3, "k_mesh": [4, 2, 1], "largest_force_eV_per_angstrom": 0.069, "relaxation_settled": true, "thickest_mixed_layer_angstrom": 4.1, "contact_atoms": 20, "contact_atoms_over_3.6_angstrom_from_the_semiconductors": 0, "structure_from_the_learned_potential": {"lattice_angstrom": [[-4.346, 7.528, 0.0], [-8.692, -7.528, 0.0], [3.854, 7.029, 37.537]], "species": ["Se", "Se", "Se", "K", "K", "K", "K", "K", "Se", "Se", "Se", "Se", "Se", "Cd", "Cd", "Cd", "Cd", "Cd", "Cd", "Cd", "Cd", "Cd", "Se", "Se", "Se", "Se", "Se", "Se", "Cd", "Cd", "Cd", "Cd", "Cd", "Cd", "Se", "Se", "Se", "Se", "Se", "Se", "Cd", "Cd", "Cd", "Cd", "Cd", "Cd", "Se", "Se", "Se", "Se", "Se", "Se", "Cd", "Cd", "Cd", "Cd", "Cd", "Cd", "Se", "Se", "Se", "Se", "Se", "Se", "Cd", "Cd", "Cd", "Cd", "Cd", "Cd", "Se", "Se", "Se", "Se", "Se", "Se", "Cd", "Cd", "Cd", "Cd", "Cd", "Cd", "Se", "Se", "Se", "Se", "Se", "Se", "Cd", "Cd", "Cd", "Cd", "Cd", "Cd", "Se", "Se", "Se", "Se", "Se", "Se", "K", "K", "K", "K", "K", "Se", "Se", "K", "K", "K", "K", "K", "K", "K", "K", "K", "K"], "cartesian_positions_angstrom": [[-5.372, 1.602, -15.848], [-8.827, -2.534, -16.377], [-0.284, -0.279, -16.224], [-1.678, -2.773, -14.864], [-8.423, -5.012, -14.132], [-8.668, 2.491, -13.925], [-10.842, -0.882, -14.018], [-5.514, 1.507, -12.238], [-0.018, 0.181, -12.029], [-6.469, -3.652, -12.037], [-8.532, 0.059, -12.058], [-6.803, 4.143, -11.894], [-11.042, -3.855, -12.232], [-4.58, -1.671, -11.614], [-8.795, -2.489, -11.486], [-4.413, 5.212, -11.495], [-8.655, -7.277, -9.427], [-8.608, 0.178, -9.402], [-4.254, -0.01, -9.513], [-6.464, -3.839, -9.312], [-6.602, 3.78, -9.162], [-2.24, 3.706, -9.247], [-10.804, 1.244, -8.42], [-4.4, -2.499, -8.366], [-8.704, -2.475, -8.617], [-6.4, 1.269, -8.469], [-4.364, 5.131, -8.566], [-2.192, 1.244, -8.435], [-10.865, 1.255, -5.757], [-4.346, -2.509, -5.757], [-8.692, -2.509, -5.757], [-6.519, 1.255, -5.757], [-4.346, 5.018, -5.757], [-2.173, 1.255, -5.757], [-8.692, 0.0, -4.877], [-6.519, 3.764, -4.877], [-6.519, -3.764, -4.877], [-4.346, 0.0, -4.877], [-10.865, -3.764, -4.877], [0.0, 0.0, -4.877], [-8.692, 0.0, -2.212], [-6.519, 3.764, -2.212], [-6.519, -3.764, -2.212], [-4.346, 0.0, -2.212], [-10.865, -3.764, -2.212], [0.0, 0.0, -2.212], [-10.865, 1.255, -1.332], [-4.346, -2.509, -1.332], [-8.692, -2.509, -1.332], [-6.519, 1.255, -1.332], [-4.346, 5.018, -1.332], [-2.173, 1.255, -1.332], [-10.865, 1.255, 1.332], [-4.346, -2.509, 1.332], [-8.692, -2.509, 1.332], [-6.519, 1.255, 1.332], [-4.346, 5.018, 1.332], [-2.173, 1.255, 1.332], [-8.692, 0.0, 2.212], [-6.519, 3.764, 2.212], [-6.519, -3.764, 2.212], [-4.346, 0.0, 2.212], [-10.865, -3.764, 2.212], [0.0, 0.0, 2.212], [-8.692, 0.0, 4.877], [-6.519, 3.764, 4.877], [-6.519, -3.764, 4.877], [-4.346, 0.0, 4.877], [-10.865, -3.764, 4.877], [0.0, 0.0, 4.877], [-10.865, 1.255, 5.757], [-4.346, -2.509, 5.757], [-8.692, -2.509, 5.757], [-6.519, 1.255, 5.757], [-4.346, 5.018, 5.757], [-2.173, 1.255, 5.757], [-10.872, 1.241, 8.377], [-4.337, -2.516, 8.383], [-8.691, -2.514, 8.386], [-6.508, 1.261, 8.383], [-4.34, 5.026, 8.378], [-2.16, 1.247, 8.383], [-2.178, 3.762, 9.286], [-6.514, -3.778, 9.278], [-8.689, 0.004, 9.276], [-13.032, -0.007, 9.328], [-4.338, -0.003, 9.287], [-6.503, 3.77, 9.305], [-2.188, 3.771, 11.873], [-6.518, -3.799, 11.866], [-8.697, 0.006, 11.864], [0.017, -0.025, 11.927], [-4.329, -0.003, 11.877], [-6.486, 3.778, 11.896], [-8.686, -2.512, 12.874], [-2.148, 1.27, 12.945], [-4.354, -2.525, 12.919], [-4.33, 5.012, 13.063], [-6.515, 1.251, 12.918], [-10.864, 1.235, 13.032], [-8.654, 2.503, 14.903], [-2.308, -1.187, 14.96], [-10.672, -1.36, 15.097], [-8.693, -4.856, 15.044], [-6.56, -1.254, 15.031], [-8.676, -2.583, 17.565], [-4.385, -0.054, 17.086], [-11.009, -1.743, 19.672], [-6.735, 6.467, 19.428], [-5.579, -2.567, 18.539], [-4.335, 2.349, 15.009], [-7.719, 0.154, 19.217], [-8.097, -5.316, 19.385], [-4.192, 1.924, 19.517], [-7.478, -0.033, 23.775], [-2.918, 5.84, 23.189], [-7.786, 3.284, 21.839]]}, "structure_relaxed_in_r2scan": {"lattice_angstrom": [[-4.346, 7.528, 0.0], [-8.692, -7.528, 0.0], [3.84, 7.02, 37.603]], "species": ["Se", "Se", "Se", "K", "K", "K", "K", "K", "Se", "Se", "Se", "Se", "Se", "Cd", "Cd", "Cd", "Cd", "Cd", "Cd", "Cd", "Cd", "Cd", "Se", "Se", "Se", "Se", "Se", "Se", "Cd", "Cd", "Cd", "Cd", "Cd", "Cd", "Se", "Se", "Se", "Se", "Se", "Se", "Cd", "Cd", "Cd", "Cd", "Cd", "Cd", "Se", "Se", "Se", "Se", "Se", "Se", "Cd", "Cd", "Cd", "Cd", "Cd", "Cd", "Se", "Se", "Se", "Se", "Se", "Se", "Cd", "Cd", "Cd", "Cd", "Cd", "Cd", "Se", "Se", "Se", "Se", "Se", "Se", "Cd", "Cd", "Cd", "Cd", "Cd", "Cd", "Se", "Se", "Se", "Se", "Se", "Se", "Cd", "Cd", "Cd", "Cd", "Cd", "Cd", "Se", "Se", "Se", "Se", "Se", "Se", "K", "K", "K", "K", "K", "Se", "Se", "K", "K", "K", "K", "K", "K", "K", "K", "K", "K"], "cartesian_positions_angstrom": [[-5.381, 1.581, -15.778], [-8.836, -2.524, -16.327], [-0.288, -0.3, -16.214], [-1.839, -2.813, -15.016], [-8.389, -5.012, -14.21], [-8.663, 2.461, -13.976], [-10.832, -0.865, -14.06], [-5.5, 1.506, -12.262], [0.038, 0.247, -11.978], [-6.456, -3.667, -12.003], [-8.527, 0.043, -12.027], [-6.785, 4.171, -11.909], [-11.041, -3.848, -12.178], [-4.575, -1.688, -11.647], [-8.776, -2.496, -11.542], [-4.42, 5.261, -11.591], [-8.661, -7.305, -9.382], [-8.605, 0.151, -9.392], [-4.257, -0.032, -9.502], [-6.494, -3.839, -9.313], [-6.595, 3.783, -9.198], [-2.238, 3.708, -9.306], [-10.796, 1.242, -8.392], [-4.404, -2.51, -8.36], [-8.717, -2.481, -8.552], [-6.4, 1.269, -8.448], [-4.355, 5.12, -8.516], [-2.2, 1.255, -8.416], [-10.865, 1.255, -5.757], [-4.346, -2.509, -5.757], [-8.692, -2.509, -5.757], [-6.519, 1.255, -5.757], [-4.346, 5.018, -5.757], [-2.173, 1.255, -5.757], [-8.692, 0.0, -4.877], [-6.519, 3.764, -4.877], [-6.519, -3.764, -4.877], [-4.346, 0.0, -4.877], [-10.865, -3.764, -4.877], [0.0, 0.0, -4.877], [-8.692, 0.0, -2.212], [-6.519, 3.764, -2.212], [-6.519, -3.764, -2.212], [-4.346, 0.0, -2.212], [-10.865, -3.764, -2.212], [0.0, 0.0, -2.212], [-10.865, 1.255, -1.332], [-4.346, -2.509, -1.332], [-8.692, -2.509, -1.332], [-6.519, 1.255, -1.332], [-4.346, 5.018, -1.332], [-2.173, 1.255, -1.332], [-10.865, 1.255, 1.332], [-4.346, -2.509, 1.332], [-8.692, -2.509, 1.332], [-6.519, 1.255, 1.332], [-4.346, 5.018, 1.332], [-2.173, 1.255, 1.332], [-8.692, 0.0, 2.212], [-6.519, 3.764, 2.212], [-6.519, -3.764, 2.212], [-4.346, 0.0, 2.212], [-10.865, -3.764, 2.212], [0.0, 0.0, 2.212], [-8.692, 0.0, 4.877], [-6.519, 3.764, 4.877], [-6.519, -3.764, 4.877], [-4.346, 0.0, 4.877], [-10.865, -3.764, 4.877], [0.0, 0.0, 4.877], [-10.865, 1.255, 5.757], [-4.346, -2.509, 5.757], [-8.692, -2.509, 5.757], [-6.519, 1.255, 5.757], [-4.346, 5.018, 5.757], [-2.173, 1.255, 5.757], [-10.873, 1.247, 8.403], [-4.337, -2.512, 8.41], [-8.69, -2.511, 8.411], [-6.507, 1.265, 8.41], [-4.342, 5.03, 8.402], [-2.161, 1.249, 8.411], [-2.178, 3.765, 9.28], [-6.515, -3.772, 9.276], [-8.69, 0.007, 9.267], [-13.034, -0.004, 9.32], [-4.34, -0.001, 9.286], [-6.507, 3.772, 9.299], [-2.19, 3.786, 11.913], [-6.525, -3.791, 11.91], [-8.713, 0.011, 11.897], [0.018, -0.021, 11.965], [-4.333, -0.0, 11.924], [-6.492, 3.785, 11.937], [-8.695, -2.5, 12.876], [-2.149, 1.278, 12.925], [-4.354, -2.522, 12.922], [-4.33, 5.018, 13.042], [-6.529, 1.256, 12.901], [-10.867, 1.244, 13.0], [-8.669, 2.497, 14.996], [-2.284, -1.168, 15.054], [-10.698, -1.287, 15.264], [-8.697, -4.855, 15.132], [-6.594, -1.246, 15.107], [-8.656, -2.612, 17.564], [-4.407, -0.016, 17.1], [-10.994, -1.816, 19.679], [-6.689, 6.448, 19.414], [-5.565, -2.536, 18.541], [-4.361, 2.368, 15.057], [-7.742, 0.105, 19.245], [-7.9, -5.378, 19.222], [-4.275, 1.955, 19.525], [-7.428, -0.069, 23.823], [-2.865, 5.817, 23.193], [-7.857, 3.294, 21.78]]}}], "notes_on_the_results": {"notes": ["in cells 1, 2 and 3 the two interfaces together are rich in the semiconductor's anions, as the search could choose among a face's endings and add atoms; a real contact with fewer to draw on could have another barrier", "in cells 1, 2 and 3 none of the contact's atoms is clear of the semiconductor's, so the Fermi level is the reacted layer's, which needn't be a metal", "at electron barriers under 0.16 eV the Fermi level is inside r²SCAN's own conduction band, whose electrons may hold the barrier up", "in all of its cells the two crystals have mixed, so the interface isn't abrupt: the barrier there is that of the mixed layer found, and not of the contact's own crystal and face, and the interface energy includes the heat of that reaction, as far as this thin cell and short search let it go", "the search could add or remove atoms at the chemical potentials given, as if from a reservoir, and the interface energy includes what that gained; had the two crystals been their only source, with pure elements left over, the same cells would give −1.56 J/m², or less if those elements reacted in turn", "in cells 1, 2 and 3 the thin contact has sheared, changed its structure or lost its order, as most atoms in its middle have left its crystal's sites, and the interface energy includes what that gained", "the calculated gap is 0.2 to 0.4 eV narrower than the measured one"]}, "run_times": ["structure search with the learned potential PET-MAD, 3 runs (81 to 117 atoms): 401 to 685 s each on 16 vCPUs (AMD EPYC).", "r²SCAN relaxation in our DFT code, 3 runs (81 to 117 atoms): 216 to 322 s each on 16 vCPUs (AMD EPYC).", "r²SCAN single point in our DFT code (81 atoms): 326 s on 16 vCPUs (AMD EPYC).", "r²SCAN single point in our DFT code, 2 runs (99 to 117 atoms): 201 to 212 s each on 16 vCPUs (AMD EPYC, Intel Xeon)."]}